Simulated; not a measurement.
{"material": "amorphous SiO₂/largely crystalline HfO₂ with an oxide layer of 75% Ho and 25% Nb", "family": "dipole layers between amorphous silica and largely crystalline hafnia", "design": {"dopant": "Nb", "codopant": "Ho", "share": 75}, "added_cations_1e14_per_cm2": {"Ho": 5.44, "Nb": 1.81}, "method": "Learned potentials made this structure. NEP89 quenched the two films, and PET-MAD relaxed them, and then, with every mass set to 25 u, melted the middle of the stack at 5000 K, held it at 3200 K for 4.5 ps, cooled it to 1400 K in 9 ps and then to 100 K, and relaxed it. r²SCAN in our DFT code at 500 eV (PAW, Γ point, dipole correction) then relaxed it for up to 12 steps, towards 0.12 eV/Å. Atoms tagged 0 stayed where the potentials put them, and those tagged 2 moved as one body. The undoped stacks' and crystalline oxides' values were calculated beforehand in our DFT code, with the same PAW files. A threshold shift is the vacuum step of a blank, which is the same stack with a layer of HfO₂, less this stack's. The learned potential is poor for open 4f shells, so it melted Y in place of Ho, and only the DFT relaxation tells the two apart. There Ho is trivalent, with its 4f electrons held in the core, so their levels are left out of the gap.", "check_against_measurements": "This method missed its check: for six elements, differences between mean shifts were 0.32 V off, where 0.25 was allowed and predicting no change gives 0.44. That supports a large change's direction, and not its size. The other quantities are unchecked. No measured shift was compared for Ho. No measured shift was compared for Nb.", "limits": "There is no silicon channel, gate metal or fixed charge, and the layer was put at the interface by hand. The potentials have no explicit long-range electrostatics. PET-MAD's energies favour large dipoles more than r²SCAN's do, so it probably exaggerates differences between layers. The slab's free faces can set its gap. The melt's height is fixed by an assumed volume for each oxide, which the added thickness mostly repeats.", "note": "This is one small glass. Its step scatters from glass to glass by 0.6 to 1.2 V, depending on the layer, so only the mean of many is a prediction. A state's shares are as our DFT code divides it among the atoms, and another division would give other shares.", "caution": "Some of these results are doubtful; see the notes after them.", "zero_of_the_shifts": "The blank only adds HfO₂ to HfO₂, which should shift nothing, yet its vacuum step lies 0.26 ± 0.05 V from that of the stack with no layer, for an unknown cause. So the zero of these shifts is unsure by about that much, and those from the blank were mostly more negative than the measured ones.", "threshold_shift_of_all_cells_V": {"mean": -0.393, "standard_error": 0.077, "cells": 127, "mean_from_the_stack_with_no_layer": -0.137}, "r2SCAN": {"vacuum_step_hafnia_less_silica_eV": -1.815, "slab_gap_eV": 3.477, "highest_filled_state_shares": {"Si": 0.0, "O": 0.93, "Hf": 0.01, "Nb": 0.0, "Ho": 0.05}, "lowest_empty_state_shares": {"Si": 0.02, "O": 0.34, "Hf": 0.0, "Nb": 0.63, "Ho": 0.02}, "threshold_shift_V": -0.102, "largest_force_left_eV_per_angstrom": 0.071, "dopants": {"Ho": {"effective_coordination_number": 5.62, "oxygen_bond_angstrom": 2.269, "share_of_its_oxygens_on_Si": 0.38, "share_of_its_oxygens_on_Hf": 0.42}, "Nb": {"effective_coordination_number": 4.16, "oxygen_bond_angstrom": 1.894, "share_of_its_oxygens_on_Si": 0.44, "share_of_its_oxygens_on_Hf": 0.11}}, "Si_O_Si_bridges": 43, "oxygens_on_one_Si": 10, "O_O_bonds": 0}, "structure_from_the_learned_potentials": {"cell_angstrom": [10.5, 10.5, 29.0], "elements": "Si Si O O Si O Si O O O O O Si O O O Si O O O O Si O O Si O O O O O Si O O O O O O Si O O Si O O O Si O O O O O O Si O Si O O O Si O Si Si O Si Si Si Si Si O Si O Si O O O O Hf O Hf O O Hf O O Hf Hf Hf O Hf Hf O Hf O O O O O O O O Hf Hf O O O Hf Hf O Hf O O O O O Hf O O Hf Hf O O O Hf O O O O O Hf O O O Hf Hf O O O O Hf Hf Hf O O O O O O O O O Nb O O O O Nb Ho Ho Ho O Ho O O O Ho O Ho", "tags": "1110110010101001010011110011100110001110111001110010000001111010000001102221222211111211211112222121222122122211211222111121112111222122112121211111111111111111111111", "positions_angstrom": [[10.398, 7.761, 11.294], [9.417, 3.413, 11.431], [9.684, 7.624, 9.82], [8.092, 8.083, 7.626], [0.078, 2.379, 8.905], [9.093, 7.656, 12.278], [3.524, 4.917, 7.652], [3.116, 3.634, 6.707], [2.935, 1.396, 10.392], [4.098, 6.416, 5.16], [4.605, 3.322, 11.274], [0.769, 2.7, 5.731], [1.119, 9.811, 12.821], [2.774, 8.664, 6.13], [2.64, 6.227, 7.293], [7.568, 1.59, 9.615], [5.498, 5.743, 5.792], [10.481, 3.373, 10.19], [1.29, 6.825, 5.204], [4.812, 10.078, 5.724], [4.626, 10.07, 10.791], [4.538, 4.737, 10.512], [1.028, 6.717, 11.642], [4.714, 9.287, 13.606], [6.309, 0.128, 5.918], [5.06, 5.32, 7.299], [6.689, 8.444, 12.744], [4.278, 5.948, 11.643], [3.469, 4.708, 9.276], [6.863, 2.955, 7.361], [2.055, 2.389, 6.687], [5.069, 1.68, 9.015], [2.616, 9.445, 12.331], [10.346, 6.828, 7.545], [1.585, 2.335, 8.245], [8.13, 5.674, 8.639], [1.082, 0.905, 13.174], [8.694, 0.776, 10.453], [3.983, 1.264, 12.768], [6.619, 6.899, 5.736], [10.05, 4.106, 14.436], [10.002, 0.92, 9.439], [7.156, 7.068, 10.66], [3.594, 10.123, 8.159], [2.75, 7.057, 5.899], [8.257, 4.508, 11.045], [5.979, 4.929, 9.862], [8.117, 9.794, 10.892], [6.418, 1.572, 5.159], [9.166, 7.465, 5.304], [8.937, 1.853, 11.672], [3.431, 10.082, 6.553], [10.021, 4.987, 5.794], [7.791, 7.989, 6.019], [2.642, 0.963, 6.189], [6.151, 4.342, 5.185], [6.517, 0.387, 7.503], [4.055, 10.154, 12.364], [0.288, 9.344, 11.511], [4.041, 0.519, 9.522], [3.331, 2.378, 11.668], [9.66, 3.036, 7.714], [7.428, 5.529, 10.105], [9.029, 7.041, 8.466], [10.364, 6.546, 5.934], [6.956, 3.012, 5.728], [6.589, 1.735, 8.389], [8.534, 3.008, 5.332], [9.867, 3.431, 6.139], [10.064, 3.98, 12.786], [7.786, 8.298, 11.577], [7.341, 9.453, 5.466], [5.937, 7.338, 23.835], [8.329, 9.087, 21.828], [3.129, 0.338, 23.782], [5.488, 3.789, 18.296], [5.608, 2.088, 22.024], [9.746, 0.334, 22.313], [5.936, 0.338, 23.835], [3.08, 9.089, 21.825], [10.1, 9.099, 15.91], [0.704, 0.482, 16.54], [4.036, 2.026, 18.013], [2.872, 1.972, 19.654], [0.435, 6.982, 18.273], [7.081, 9.087, 23.412], [1.763, 7.481, 19.784], [8.177, 2.354, 19.748], [4.495, 7.338, 22.308], [6.893, 3.999, 19.773], [2.94, 9.041, 19.778], [8.554, 4.343, 15.022], [1.304, 7.995, 16.748], [5.608, 5.587, 22.023], [3.079, 2.089, 21.826], [0.687, 0.335, 23.838], [3.079, 5.591, 21.826], [4.242, 0.285, 20.141], [8.377, 3.839, 23.787], [8.235, 5.587, 19.527], [1.832, 5.585, 23.413], [5.936, 3.839, 23.837], [0.357, 9.086, 22.025], [1.474, 5.334, 18.524], [7.082, 5.587, 23.413], [1.832, 2.086, 23.413], [8.719, 0.034, 15.69], [7.081, 2.087, 23.413], [0.687, 3.836, 23.841], [3.128, 3.838, 23.781], [6.729, 9.394, 18.65], [4.323, 7.358, 20.16], [8.329, 2.089, 21.829], [5.598, 7.32, 18.346], [1.708, 0.068, 19.522], [3.129, 7.338, 23.784], [9.745, 7.336, 22.313], [4.496, 3.839, 22.309], [4.0, 8.928, 18.061], [9.219, 6.063, 17.798], [4.317, 5.621, 18.197], [2.98, 5.683, 19.678], [0.357, 5.586, 22.026], [2.671, 2.817, 15.099], [9.789, 9.133, 18.129], [9.614, 7.267, 20.125], [0.356, 2.086, 22.028], [5.315, 0.269, 18.285], [3.929, 3.788, 20.065], [1.17, 2.426, 18.895], [0.689, 7.336, 23.838], [1.834, 9.084, 23.412], [9.745, 3.835, 22.314], [9.018, 2.028, 17.953], [8.378, 7.338, 23.788], [8.378, 0.336, 23.786], [9.251, 0.399, 20.106], [8.42, 8.927, 19.651], [4.496, 0.339, 22.31], [0.106, 0.825, 18.412], [5.607, 9.089, 22.022], [9.405, 3.92, 20.198], [8.329, 5.59, 21.828], [6.067, 3.197, 16.487], [5.353, 10.488, 16.337], [8.569, 7.934, 15.461], [3.544, 6.972, 14.108], [6.456, 1.764, 18.888], [2.286, 3.406, 12.259], [5.076, 7.111, 13.048], [6.736, 5.574, 17.888], [0.664, 5.206, 14.702], [2.949, 0.212, 15.25], [6.669, 1.249, 14.444], [1.513, 1.451, 14.983], [8.115, 2.174, 15.788], [1.968, 5.414, 13.025], [6.898, 9.572, 14.932], [0.695, 9.074, 14.203], [3.448, 8.657, 15.797], [6.165, 6.09, 13.969], [7.104, 7.268, 19.773], [5.746, 7.718, 16.344], [4.739, 1.788, 15.219], [10.318, 2.597, 15.051], [7.567, 6.101, 15.901]]}, "structure_after_r2SCAN": {"cell_angstrom": [10.5, 10.5, 29.0], "elements": "Si Si O O Si O Si O O O O O Si O O O Si O O O O Si O O Si O O O O O Si O O O O O O Si O O Si O O O Si O O O O O O Si O Si O O O Si O Si Si O Si Si Si Si Si O Si O Si O O O O Hf O Hf O O Hf O O Hf Hf Hf O Hf Hf O Hf O O O O O O O O Hf Hf O O O Hf Hf O Hf O O O O O Hf O O Hf Hf O O O Hf O O O O O Hf O O O Hf Hf O O O O Hf Hf Hf O O O O O O O O O Nb O O O O Nb Ho Ho Ho O Ho O O O Ho O Ho", "tags": "1110110010101001010011110011100110001110111001110010000001111010000001102221222211111211211112222121222122122211211222111121112111222122112121211111111111111111111111", "positions_angstrom": [[10.375, 7.789, 11.257], [9.426, 3.457, 11.372], [9.647, 7.612, 9.815], [8.092, 8.083, 7.626], [0.08, 2.383, 8.89], [9.078, 7.723, 12.257], [3.524, 4.917, 7.652], [3.116, 3.634, 6.707], [2.932, 1.416, 10.308], [4.098, 6.416, 5.16], [4.638, 3.323, 11.228], [0.769, 2.7, 5.731], [1.1, 9.894, 12.572], [2.774, 8.664, 6.13], [2.64, 6.227, 7.293], [7.541, 1.613, 9.634], [5.498, 5.743, 5.792], [10.482, 3.408, 10.142], [1.29, 6.825, 5.204], [4.812, 10.078, 5.724], [4.693, 10.118, 10.696], [4.531, 4.728, 10.454], [1.008, 6.766, 11.633], [4.599, 9.266, 13.442], [6.309, 0.128, 5.918], [5.06, 5.32, 7.299], [6.622, 8.421, 12.672], [4.214, 5.977, 11.5], [3.442, 4.666, 9.252], [6.863, 2.955, 7.361], [2.055, 2.389, 6.687], [5.052, 1.73, 8.953], [2.582, 9.538, 12.061], [10.346, 6.828, 7.545], [1.585, 2.335, 8.245], [8.13, 5.674, 8.639], [0.996, 0.985, 12.896], [8.68, 0.81, 10.458], [3.943, 1.286, 12.654], [6.619, 6.899, 5.736], [9.964, 4.193, 14.312], [9.98, 0.943, 9.437], [7.144, 7.075, 10.632], [3.594, 10.123, 8.159], [2.75, 7.057, 5.899], [8.236, 4.523, 11.035], [5.971, 4.938, 9.817], [8.08, 9.832, 10.892], [6.418, 1.572, 5.159], [9.166, 7.465, 5.304], [8.937, 1.907, 11.666], [3.431, 10.082, 6.553], [10.021, 4.987, 5.794], [7.791, 7.989, 6.019], [2.642, 0.963, 6.189], [6.151, 4.342, 5.185], [6.517, 0.387, 7.503], [4.033, 10.188, 12.212], [0.239, 9.386, 11.312], [4.054, 0.552, 9.46], [3.325, 2.415, 11.559], [9.66, 3.036, 7.714], [7.412, 5.536, 10.084], [9.029, 7.041, 8.466], [10.364, 6.546, 5.934], [6.956, 3.012, 5.728], [6.589, 1.735, 8.389], [8.534, 3.008, 5.332], [9.867, 3.431, 6.139], [10.152, 4.082, 12.668], [7.758, 8.318, 11.536], [7.341, 9.453, 5.466], [5.647, 7.297, 23.375], [8.039, 9.046, 21.368], [2.839, 0.296, 23.323], [5.252, 3.767, 17.881], [5.318, 2.047, 21.564], [9.456, 0.293, 21.854], [5.646, 0.297, 23.376], [2.79, 9.047, 21.366], [9.954, 9.127, 15.538], [0.553, 0.469, 16.198], [3.794, 1.978, 17.559], [2.622, 1.933, 19.195], [0.208, 6.918, 17.826], [6.791, 9.046, 22.953], [1.496, 7.419, 19.357], [7.906, 2.319, 19.311], [4.205, 7.296, 21.849], [6.634, 3.977, 19.356], [2.649, 8.993, 19.316], [8.404, 4.367, 14.711], [1.139, 8.011, 16.413], [5.318, 5.546, 21.563], [2.789, 2.047, 21.366], [0.397, 0.293, 23.379], [2.789, 5.55, 21.367], [3.965, 0.229, 19.704], [8.087, 3.797, 23.328], [7.98, 5.553, 19.09], [1.543, 5.544, 22.954], [5.646, 3.798, 23.377], [0.068, 9.045, 21.566], [1.252, 5.283, 18.048], [6.792, 5.546, 22.954], [1.542, 2.044, 22.954], [8.607, 0.076, 15.27], [6.792, 2.045, 22.954], [0.397, 3.794, 23.382], [2.838, 3.796, 23.322], [6.519, 9.386, 18.217], [4.057, 7.323, 19.709], [8.039, 2.047, 21.369], [5.362, 7.286, 17.916], [1.451, 0.049, 19.099], [2.839, 7.297, 23.325], [9.455, 7.294, 21.854], [4.206, 3.797, 21.85], [3.776, 8.891, 17.638], [8.981, 6.001, 17.364], [4.078, 5.59, 17.748], [2.734, 5.64, 19.217], [0.067, 5.544, 21.567], [2.546, 2.896, 14.832], [9.566, 9.124, 17.707], [9.357, 7.22, 19.67], [0.066, 2.045, 21.569], [5.076, 0.228, 17.906], [3.676, 3.749, 19.616], [0.924, 2.419, 18.466], [0.399, 7.294, 23.378], [1.544, 9.043, 22.953], [9.455, 3.794, 21.855], [8.742, 1.984, 17.526], [8.088, 7.297, 23.328], [8.088, 0.295, 23.326], [8.99, 0.369, 19.676], [8.188, 8.9, 19.204], [4.206, 0.298, 21.851], [-0.145, 0.821, 18.004], [5.317, 9.047, 21.563], [9.143, 3.884, 19.742], [8.039, 5.548, 21.369], [5.924, 3.157, 16.129], [5.145, 10.463, 15.981], [8.414, 7.958, 15.166], [3.421, 6.938, 13.927], [6.169, 1.741, 18.531], [2.29, 3.464, 12.112], [4.983, 7.088, 12.906], [6.494, 5.549, 17.48], [0.539, 5.306, 14.662], [2.788, 0.28, 14.965], [6.486, 1.221, 14.136], [1.381, 1.538, 14.711], [7.942, 2.192, 15.376], [1.872, 5.402, 12.975], [6.733, 9.582, 14.697], [0.721, 9.111, 13.937], [3.228, 8.711, 15.43], [6.031, 5.95, 13.727], [6.857, 7.252, 19.326], [5.597, 7.715, 15.943], [4.582, 1.793, 14.934], [10.204, 2.667, 14.88], [7.429, 6.12, 15.568]]}, "notes_on_the_results": {"known_limit": "Where our DFT code holds a lanthanide's 4f shell in the core, it uses pslibrary's PAW files with an added f projector. That projector was set by agreement with VASP, so a repeat in VASP isn't wholly independent. "}, "run_times": ["melt and quench of 2 cells with the learned potential PET-MAD, 64 runs (166 atoms): 2,017 to 4,886 s each on 4 vCPUs (AMD EPYC, Intel Xeon).", "r²SCAN relaxation in our DFT code, 128 runs (166 atoms): 128 to 1,450 s each on 16 vCPUs (AMD EPYC, Intel Xeon).", "HSE06 single point in our DFT code, 4 runs (166 atoms): 413 to 630 s each on 16 vCPUs (AMD EPYC)."]}